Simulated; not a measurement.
{"formula": "ScF3", "space_group": "Pm-3m", "property": "the elastic constants, and the bulk, shear and Young's moduli", "method": {"name": "small strains, starting from the crystal as relaxed in r²SCAN+rVV10", "program": "our DFT code", "run_in": "r²SCAN+rVV10", "as_run": ["Our DFT code strained the relaxed crystal, in r²SCAN+rVV10."], "in_general": "The cell is strained slightly along each independent direction, its atoms are relaxed, and the elastic constants are read from the stresses, in the ground state's own method and magnetic order. The moduli are Hill's means for a dense polycrystal at 0 K. They say how a perfect crystal gives at first, and nothing of when it yields or breaks. Our DFT code, VASP or ABINIT gives the forces and stresses, and our own scripts fit the constants to them. Outside our DFT code they also relax the atoms, and they correct VASP's stress for its cutoff."}, "notes": ["Our DFT code strained the relaxed crystal, in r²SCAN+rVV10."], "caution": "Some of these results are doubtful; see the notes after them.", "values": {"bulk_modulus_in_GPa": 100, "shear_modulus_in_GPa": 44, "Young's_modulus_in_GPa": 115}, "structure": {"cell": {"a": 4.022}, "sites": [["Sc", "1a", 0, 0, 0], ["F", "3d", 0.5, 0, 0]], "relaxed_in": "r²SCAN+rVV10", "starting_structure": "a measured one from the Crystallography Open Database"}, "notes_on_the_results": {"notes": ["Elastic constants in GPa (atoms relaxed under strains of about 1%): C₁₁ = 263, C₁₂ = 18.8, C₄₄ = 18.6.", "A polycrystal, by Hill's mean: bulk modulus 100 GPa, shear modulus 44.1 GPa, Young's modulus 115 GPa, Poisson's ratio 0.31. The crystal is so anisotropic that the mean is only a rough guide, since Reuss's and Voigt's bounds put the shear modulus between 28.1 and 60.0 GPa."]}, "run_times": {"this_calculation": ["Our DFT code, r²SCAN+rVV10 relaxation in a fixed cell for the elastic constants, 2 runs (4 atoms, 7×7×7 k-mesh, 1 step): 6 to 7 s each on 4 vCPUs (Intel Xeon)."]}}